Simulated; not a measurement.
{"series": "Crystals of M2(C9H14N2)2(Me)2 (C9H14N2 is CC(C)(C)[N-]Cc1ccc[n-]1; Me is [CH3-])", "what_changes": "the metal M, or the crystal's form", "about": "These values are gathered from the members' own records, and the series may have further members that aren't given here. A pair of members is compared in the methods that have both. The methods disagree on it if two put it in opposite orders, each by more than any stated margin, and it's otherwise too close to tell if one is within that margin. Signs are counted likewise. A percentage is null where the mean size is within the margin. Agreement between methods doesn't show that they're right.", "quantities": [{"quantity": "the static energy of sublimation, in kJ/mol", "methods_and_checks": ["Plane-wave PAW DFT in VASP 6.6.1, at 520 eV, without spin–orbit coupling. rev-vdW-DF2 relaxed the crystal, with its cell and in its starting symmetry unless a mode at Γ proved clearly unstable, and the free molecule. r²SCAN-D4, r²SCAN+rVV10 and, in all but the dearest crystals, PBE0-D4 are single points on those structures. The compound is taken to stay this crystal and to evaporate whole: melting, other crystal forms, the loss of a ligand and decomposition weren't calculated, so a value doesn't show that it can be sublimed. In a check against measurements, rev-vdW-DF2 met our marks for enthalpies and temperatures, but missed our mark for changes between like compounds. They're mostly halides, carbonyls, cyclopentadienyls and β-diketonates, with no amide or alkoxide. Some vibrations, single points and gases' shapes were redone after its first scores. On 69 measured crystals the enthalpy's mean error was 13% in rev-vdW-DF2, 13% in r²SCAN-D4, 19% in r²SCAN+rVV10 and 11% in PBE0-D4, with biases of +8%, +3%, +17% and +3%. Part of that is the measurements', as two of one compound differ by 13% on average, in the 39 that have several. In rev-vdW-DF2 the change between 92 like pairs was off by 14 kJ/mol (81% of its mean size), with the right sign in 40 of the 53 changes of 10 kJ/mol or more. On 29, the kelvins at which a measured pressure is reached were off by 8%, 12%, 8% and 12%, in that order of methods, and the pressures by a mean 1.0, 1.6, 1.0 and 1.7 powers of ten. For the 16 metal-organics, hypothetical packings included, log10 of the calculated pressure over the measured one averaged +1.2, +1.9, +0.1 and +2.4, and 9 M(acac)3's entropies of sublimation were 12 to 20% too high, which r²SCAN+rVV10's high enthalpies offset. Hypothetical packings were off by 24% in 25 enthalpies and 15% in 6 temperatures, in rev-vdW-DF2. The worst temperature, ZrBr4's, was off by -44%."], "members": [{"member": "Al2(C9H14N2)2(Me)2 in C2/c, COD 7016216", "rev-vdW-DF2": 157.8, "r²SCAN-D4": 146.2, "r²SCAN+rVV10": 163.6, "PBE0-D4": 141.6}, {"member": "Al2(C9H14N2)2(Me)2 in P2_1/c, COD 7016218", "rev-vdW-DF2": 143.0, "r²SCAN-D4": 129.4, "r²SCAN+rVV10": 145.8, "PBE0-D4": 127.5}, {"member": "Ga2(C9H14N2)2(Me)2 in C2/c, hypothetical, packed as its analogue in COD 7016216", "rev-vdW-DF2": 155.1, "r²SCAN-D4": 148.2, "r²SCAN+rVV10": 162.5, "PBE0-D4": 145.6}], "agreement": {"margin": 2.0, "all methods": {"on_each_member's_sign": {"agree": 3, "disagree": 0}, "on_each_pair's_order": {"agree": 2, "disagree": 1}}, "r²SCAN-D4 against rev-vdW-DF2": {"on_each_member's_sign": {"agree": 3, "disagree": 0}, "on_each_pair's_order": {"agree": 2, "disagree": 0, "too_close_to_tell": 1}, "mean_difference": -10.7, "mean_absolute_difference_as_percent_of_the_mean_size": 7.0, "mean_absolute_difference_in_changes_between_members_as_percent_of_their_mean_size": 45.3}, "r²SCAN+rVV10 against rev-vdW-DF2": {"on_each_member's_sign": {"agree": 3, "disagree": 0}, "on_each_pair's_order": {"agree": 2, "disagree": 0, "too_close_to_tell": 1}, "mean_difference": 5.33, "mean_absolute_difference_as_percent_of_the_mean_size": 3.5, "mean_absolute_difference_in_changes_between_members_as_percent_of_their_mean_size": 31.1}, "PBE0-D4 against rev-vdW-DF2": {"on_each_member's_sign": {"agree": 3, "disagree": 0}, "on_each_pair's_order": {"agree": 2, "disagree": 1}, "mean_difference": -13.7, "mean_absolute_difference_as_percent_of_the_mean_size": 9.0, "mean_absolute_difference_in_changes_between_members_as_percent_of_their_mean_size": 45.3}}}]}